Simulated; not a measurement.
{"series": "Wet etching by H₂O₂, keeping its O–O bond, with 3 further water molecules: MF₃–OM(OH)₃", "what_changes": "the element M", "about": "These values are gathered from the members' own records, and the series may have further members that aren't given here. A pair of members is compared in the methods that have both. The methods disagree on it if two put it in opposite orders, each by more than any stated margin, and it's otherwise too close to tell if one is within that margin. Signs are counted likewise. A percentage is null where the mean size is within the margin. Agreement between methods doesn't show that they're right.", "quantities": [{"quantity": "the free-energy barrier at 25 °C, in kJ/mol, as the largest rise from the separate reactants, their complex or an intermediate", "methods_and_checks": ["Each cluster is a free molecule, whose name gives the bond that breaks after a dash, or as atoms 1 and 2 of its SMILES, and one step's rate isn't a film's etch rate. The functionals' values are def2-TZVPD single points by PySCF 2.15.1, in SMD water unless another continuum is named, on B3LYP-D4's structures, which a learned potential proposed, and with B3LYP-D4's vibrations. Any CCSD(T) is Psi4 1.11's DLPNO, with MP2's correction to the basis limit and ωB97M-V's solvation. The separate reactants are the cluster alone, and the etchant with its waters, each at 1 mol/L but for water, which is pure. Every method's barrier is along the path whose top is the lowest found by ωB97M-V, though it may start from a minimum beside that path, and every method's highest free energy is on that same path, which needn't be the lowest by the other methods. These calculations missed their check against measurements. ωB97M-V's barriers are 13 kJ/mol (17%) off on average for molecules in water, and order 49 of 53 clearly different pairs rightly, but its differences are about as far off as the measured ones are large. Against films' etch rates it's 27 kJ/mol (30%) off for Si, Ge and their compounds, and 44 (54%) too low for metals' oxides. It orders only 24 of 35 clear pairs of films rightly, and wrongly makes nitride faster than silica in dilute HF, and Ge slower than Si in H₂O₂.", {"for": ["SnF₃–OSn(OH)₃", "ZrF₃–OZr(OH)₃", "HfF₃–OHf(OH)₃"], "about": "A metal starts with at most four neighbours here, fewer than it has in many solids, and so may react far more easily than its film. Its levels include its uptake of water, which is taken to be fast, so they aren't like for like with a nonmetal's. It can take up only the case's own few waters, which it shares with any second metal, so it may still have too few."}], "members": [{"member": "SiF₃–OSi(OH)₃", "note": "Associative.", "ωB97M-V": 56.1, "PBE0-D3(BJ)": 59.6, "r²SCAN-D4": 44.9, "LC-ωPBE-D3(BJ)": 59.0, "ωB97M-V in C-PCM": 64.6}, {"member": "GeF₃–OGe(OH)₃", "note": "Associative.", "ωB97M-V": 46.6, "PBE0-D3(BJ)": 40.3, "r²SCAN-D4": 42.8, "LC-ωPBE-D3(BJ)": 45.2, "ωB97M-V in C-PCM": 49.7}, {"member": "SnF₃–OSn(OH)₃", "note": "Binding first.", "ωB97M-V": 59.4, "PBE0-D3(BJ)": 55.2, "r²SCAN-D4": 59.2, "LC-ωPBE-D3(BJ)": 61.9, "ωB97M-V in C-PCM": 64.2}, {"member": "ZrF₃–OZr(OH)₃", "note": "Binding first.", "ωB97M-V": 56.0, "PBE0-D3(BJ)": 45.4, "r²SCAN-D4": 47.6, "LC-ωPBE-D3(BJ)": 53.5, "ωB97M-V in C-PCM": 64.0}, {"member": "HfF₃–OHf(OH)₃", "note": "Binding first.", "ωB97M-V": 65.4, "PBE0-D3(BJ)": 54.8, "r²SCAN-D4": 56.0, "LC-ωPBE-D3(BJ)": 63.3, "ωB97M-V in C-PCM": 69.0}], "agreement": {"margin": 4.0, "all methods": {"on_each_member's_sign": {"agree": 5, "disagree": 0}, "on_each_pair's_order": {"agree": 4, "disagree": 2, "too_close_to_tell": 4}}, "PBE0-D3(BJ) against ωB97M-V": {"on_each_member's_sign": {"agree": 5, "disagree": 0}, "on_each_pair's_order": {"agree": 5, "disagree": 1, "too_close_to_tell": 4}, "mean_difference": -5.64, "mean_absolute_difference_as_percent_of_the_mean_size": 12.4, "mean_absolute_difference_in_changes_between_members_as_percent_of_their_mean_size": 84.4}, "r²SCAN-D4 against ωB97M-V": {"on_each_member's_sign": {"agree": 5, "disagree": 0}, "on_each_pair's_order": {"agree": 5, "disagree": 0, "too_close_to_tell": 5}, "mean_difference": -6.6, "mean_absolute_difference_as_percent_of_the_mean_size": 11.6, "mean_absolute_difference_in_changes_between_members_as_percent_of_their_mean_size": 67.3}, "LC-ωPBE-D3(BJ) against ωB97M-V": {"on_each_member's_sign": {"agree": 5, "disagree": 0}, "on_each_pair's_order": {"agree": 6, "disagree": 0, "too_close_to_tell": 4}, "mean_difference": -0.12, "mean_absolute_difference_as_percent_of_the_mean_size": 4.0, "mean_absolute_difference_in_changes_between_members_as_percent_of_their_mean_size": 37.6}, "ωB97M-V in C-PCM against ωB97M-V": {"on_each_member's_sign": {"agree": 5, "disagree": 0}, "on_each_pair's_order": {"agree": 7, "disagree": 0, "too_close_to_tell": 3}, "mean_difference": 5.6, "mean_absolute_difference_as_percent_of_the_mean_size": 9.9, "mean_absolute_difference_in_changes_between_members_as_percent_of_their_mean_size": 37.1}}}, {"quantity": "the path's highest free energy above the separate reactants at 25 °C, in kJ/mol", "methods_and_checks": ["Each cluster is a free molecule, whose name gives the bond that breaks after a dash, or as atoms 1 and 2 of its SMILES, and one step's rate isn't a film's etch rate. The functionals' values are def2-TZVPD single points by PySCF 2.15.1, in SMD water unless another continuum is named, on B3LYP-D4's structures, which a learned potential proposed, and with B3LYP-D4's vibrations. Any CCSD(T) is Psi4 1.11's DLPNO, with MP2's correction to the basis limit and ωB97M-V's solvation. The separate reactants are the cluster alone, and the etchant with its waters, each at 1 mol/L but for water, which is pure. Every method's barrier is along the path whose top is the lowest found by ωB97M-V, though it may start from a minimum beside that path, and every method's highest free energy is on that same path, which needn't be the lowest by the other methods. These calculations missed their check against measurements. ωB97M-V's barriers are 13 kJ/mol (17%) off on average for molecules in water, and order 49 of 53 clearly different pairs rightly, but its differences are about as far off as the measured ones are large. Against films' etch rates it's 27 kJ/mol (30%) off for Si, Ge and their compounds, and 44 (54%) too low for metals' oxides. It orders only 24 of 35 clear pairs of films rightly, and wrongly makes nitride faster than silica in dilute HF, and Ge slower than Si in H₂O₂.", {"for": ["SnF₃–OSn(OH)₃", "ZrF₃–OZr(OH)₃", "HfF₃–OHf(OH)₃"], "about": "A metal starts with at most four neighbours here, fewer than it has in many solids, and so may react far more easily than its film. Its levels include its uptake of water, which is taken to be fast, so they aren't like for like with a nonmetal's. It can take up only the case's own few waters, which it shares with any second metal, so it may still have too few."}], "members": [{"member": "SiF₃–OSi(OH)₃", "ωB97M-V": 56.1, "PBE0-D3(BJ)": 59.6, "r²SCAN-D4": 44.9, "LC-ωPBE-D3(BJ)": 59.0, "ωB97M-V in C-PCM": 64.6}, {"member": "GeF₃–OGe(OH)₃", "ωB97M-V": 26.6, "PBE0-D3(BJ)": 21.0, "r²SCAN-D4": 18.9, "LC-ωPBE-D3(BJ)": 30.2, "ωB97M-V in C-PCM": 33.7}, {"member": "SnF₃–OSn(OH)₃", "ωB97M-V": -92.9, "PBE0-D3(BJ)": -80.0, "r²SCAN-D4": -110.5, "LC-ωPBE-D3(BJ)": -87.2, "ωB97M-V in C-PCM": -103.8}, {"member": "ZrF₃–OZr(OH)₃", "ωB97M-V": -66.4, "PBE0-D3(BJ)": -40.0, "r²SCAN-D4": -64.9, "LC-ωPBE-D3(BJ)": -56.4, "ωB97M-V in C-PCM": -91.9}, {"member": "HfF₃–OHf(OH)₃", "ωB97M-V": -81.5, "PBE0-D3(BJ)": -56.9, "r²SCAN-D4": -77.1, "LC-ωPBE-D3(BJ)": -72.1, "ωB97M-V in C-PCM": -112.2}], "agreement": {"margin": 4.0, "all methods": {"on_each_member's_sign": {"agree": 5, "disagree": 0}, "on_each_pair's_order": {"agree": 9, "disagree": 1}}, "PBE0-D3(BJ) against ωB97M-V": {"on_each_member's_sign": {"agree": 5, "disagree": 0}, "on_each_pair's_order": {"agree": 10, "disagree": 0}, "mean_difference": 12.4, "mean_absolute_difference_as_percent_of_the_mean_size": 22.6, "mean_absolute_difference_in_changes_between_members_as_percent_of_their_mean_size": 21.0}, "r²SCAN-D4 against ωB97M-V": {"on_each_member's_sign": {"agree": 5, "disagree": 0}, "on_each_pair's_order": {"agree": 10, "disagree": 0}, "mean_difference": -6.12, "mean_absolute_difference_as_percent_of_the_mean_size": 13.1, "mean_absolute_difference_in_changes_between_members_as_percent_of_their_mean_size": 14.0}, "LC-ωPBE-D3(BJ) against ωB97M-V": {"on_each_member's_sign": {"agree": 5, "disagree": 0}, "on_each_pair's_order": {"agree": 10, "disagree": 0}, "mean_difference": 6.32, "mean_absolute_difference_as_percent_of_the_mean_size": 9.8, "mean_absolute_difference_in_changes_between_members_as_percent_of_their_mean_size": 4.9}, "ωB97M-V in C-PCM against ωB97M-V": {"on_each_member's_sign": {"agree": 5, "disagree": 0}, "on_each_pair's_order": {"agree": 9, "disagree": 1}, "mean_difference": -10.3, "mean_absolute_difference_as_percent_of_the_mean_size": 25.6, "mean_absolute_difference_in_changes_between_members_as_percent_of_their_mean_size": 27.3}}}, {"quantity": "the free energy of the whole reaction with the neutral reagent, between separate molecules with no explicit water at 25 °C, in kJ/mol", "methods_and_checks": ["Each cluster is a free molecule, whose name gives the bond that breaks after a dash, or as atoms 1 and 2 of its SMILES, and one step's rate isn't a film's etch rate. The functionals' values are def2-TZVPD single points by PySCF 2.15.1, in SMD water unless another continuum is named, on B3LYP-D4's structures, which a learned potential proposed, and with B3LYP-D4's vibrations. Any CCSD(T) is Psi4 1.11's DLPNO, with MP2's correction to the basis limit and ωB97M-V's solvation. The separate reactants are the cluster alone, and the etchant with its waters, each at 1 mol/L but for water, which is pure.", "Against eight measured equilibria, ωB97M-V's net reactions are 28 kJ/mol (109%) too favourable for the four in which HF replaces a borate's OH, and 6 (47%) off on average for the rest."], "members": [{"member": "SiF₃–OSi(OH)₃", "ωB97M-V": 40.4, "PBE0-D3(BJ)": 42.5, "r²SCAN-D4": 38.2, "LC-ωPBE-D3(BJ)": 45.6, "CCSD(T)": 41.3, "ωB97M-V in C-PCM": 40.9}, {"member": "GeF₃–OGe(OH)₃", "ωB97M-V": 24.4, "PBE0-D3(BJ)": 24.5, "r²SCAN-D4": 19.9, "LC-ωPBE-D3(BJ)": 28.1, "CCSD(T)": 23.4, "ωB97M-V in C-PCM": 25.6}, {"member": "SnF₃–OSn(OH)₃", "ωB97M-V": 25.6, "PBE0-D3(BJ)": 22.9, "r²SCAN-D4": 17.4, "LC-ωPBE-D3(BJ)": 28.9, "CCSD(T)": 29.6, "ωB97M-V in C-PCM": 27.0}, {"member": "ZrF₃–OZr(OH)₃", "ωB97M-V": 8.0, "PBE0-D3(BJ)": 12.4, "r²SCAN-D4": 2.9, "LC-ωPBE-D3(BJ)": 12.9, "CCSD(T)": 8.8, "ωB97M-V in C-PCM": 8.6}, {"member": "HfF₃–OHf(OH)₃", "ωB97M-V": 11.2, "PBE0-D3(BJ)": 15.4, "r²SCAN-D4": 6.1, "LC-ωPBE-D3(BJ)": 15.8, "CCSD(T)": 11.1, "ωB97M-V in C-PCM": 13.8}], "agreement": {"margin": 4.0, "all methods": {"on_each_member's_sign": {"agree": 4, "disagree": 0, "too_close_to_tell": 1}, "on_each_pair's_order": {"agree": 8, "disagree": 0, "too_close_to_tell": 2}}, "PBE0-D3(BJ) against ωB97M-V": {"on_each_member's_sign": {"agree": 5, "disagree": 0}, "on_each_pair's_order": {"agree": 8, "disagree": 0, "too_close_to_tell": 2}, "mean_difference": 1.62, "mean_absolute_difference_as_percent_of_the_mean_size": 12.3, "mean_absolute_difference_in_changes_between_members_as_percent_of_their_mean_size": 23.1}, "r²SCAN-D4 against ωB97M-V": {"on_each_member's_sign": {"agree": 4, "disagree": 0, "too_close_to_tell": 1}, "on_each_pair's_order": {"agree": 8, "disagree": 0, "too_close_to_tell": 2}, "mean_difference": -5.02, "mean_absolute_difference_as_percent_of_the_mean_size": 22.9, "mean_absolute_difference_in_changes_between_members_as_percent_of_their_mean_size": 15.9}, "LC-ωPBE-D3(BJ) against ωB97M-V": {"on_each_member's_sign": {"agree": 5, "disagree": 0}, "on_each_pair's_order": {"agree": 8, "disagree": 0, "too_close_to_tell": 2}, "mean_difference": 4.34, "mean_absolute_difference_as_percent_of_the_mean_size": 19.8, "mean_absolute_difference_in_changes_between_members_as_percent_of_their_mean_size": 6.3}, "CCSD(T) against ωB97M-V": {"on_each_member's_sign": {"agree": 5, "disagree": 0}, "on_each_pair's_order": {"agree": 8, "disagree": 0, "too_close_to_tell": 2}, "mean_difference": 0.92, "mean_absolute_difference_as_percent_of_the_mean_size": 6.2, "mean_absolute_difference_in_changes_between_members_as_percent_of_their_mean_size": 13.9}, "ωB97M-V in C-PCM against ωB97M-V": {"on_each_member's_sign": {"agree": 5, "disagree": 0}, "on_each_pair's_order": {"agree": 8, "disagree": 0, "too_close_to_tell": 2}, "mean_difference": 1.26, "mean_absolute_difference_as_percent_of_the_mean_size": 5.7, "mean_absolute_difference_in_changes_between_members_as_percent_of_their_mean_size": 6.3}}}]}